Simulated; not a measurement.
{"material": "amorphous SiO₂/largely crystalline HfO₂ with an oxide layer of 75% Sr and 25% Ba", "family": "dipole layers between amorphous silica and largely crystalline hafnia", "design": {"dopant": "Ba", "codopant": "Sr", "share": 75}, "added_cations_1e14_per_cm2": {"Ba": 1.81, "Sr": 5.44}, "method": "Learned potentials made this structure. NEP89 quenched the two films, and PET-MAD relaxed them, and then, with every mass set to 25 u, melted the middle of the stack at 5000 K, held it at 3200 K for 4.5 ps, cooled it to 1400 K in 9 ps and then to 100 K, and relaxed it. r²SCAN at 500 eV (PAW, Γ point, dipole correction) then relaxed it for up to 12 steps, towards 0.12 eV/Å. Atoms tagged 0 stayed where the potentials put them, and those tagged 2 moved as one body. The undoped stacks' and crystalline oxides' values were calculated beforehand in the DFT code, with the same PAW files. A threshold shift is the vacuum step of a blank, which is the same stack with a layer of HfO₂, less this stack's.", "check_against_measurements": "This method missed its check: for six elements, differences between mean shifts were 0.32 V off, where 0.25 was allowed and predicting no change gives 0.44. That supports a large change's direction, and not its size. The other quantities are unchecked. No measured shift was compared for Ba. Measured with Sr alone, in other stacks: the most negative of five caps of unknown dose (Kirsch et al., Applied Physics Letters, 2008), whose shifts were 0.25 to 0.6 V in size (Sivasubramani et al., VLSI Symposium 2007).", "limits": "There is no silicon channel, gate metal or fixed charge, and the layer was put at the interface by hand. The potentials have no explicit long-range electrostatics. PET-MAD's energies favour large dipoles more than r²SCAN's do, so it probably exaggerates differences between layers. The slab's free faces can set its gap. The melt's height is fixed by an assumed volume for each oxide, which the added thickness mostly repeats.", "note": "This is one small glass. Its step scatters from glass to glass by 0.6 to 1.2 V, depending on the layer, so only the mean of many is a prediction. A state's shares are as the DFT code divides it among the atoms, and another division would give other shares.", "zero_of_the_shifts": "The blank only adds HfO₂ to HfO₂, which should shift nothing, yet its vacuum step lies 0.26 ± 0.05 V from that of the stack with no layer, for an unknown cause. So the zero of these shifts is unsure by about that much, and those from the blank were mostly more negative than the measured ones.", "threshold_shift_of_all_cells_V": {"mean": -1.08, "standard_error": 0.088, "cells": 127, "mean_from_the_stack_with_no_layer": -0.823}, "r2SCAN": {"vacuum_step_hafnia_less_silica_eV": -0.803, "slab_gap_eV": 4.007, "highest_filled_state_shares": {"O": 0.95, "Si": 0.02, "Hf": 0.0, "Sr": 0.02, "Ba": 0.01}, "lowest_empty_state_shares": {"O": 0.39, "Si": 0.0, "Hf": 0.6, "Sr": 0.0, "Ba": 0.0}, "threshold_shift_V": -0.585, "largest_force_left_eV_per_angstrom": 0.317, "dopants": {"Ba": {"effective_coordination_number": 4.7, "oxygen_bond_angstrom": 2.662, "share_of_its_oxygens_on_Si": 0.78, "share_of_its_oxygens_on_Hf": 0.33}, "Sr": {"effective_coordination_number": 4.99, "oxygen_bond_angstrom": 2.505, "share_of_its_oxygens_on_Si": 0.58, "share_of_its_oxygens_on_Hf": 0.54}}, "Si_O_Si_bridges": 41, "oxygens_on_one_Si": 14, "O_O_bonds": 0}, "structure_from_the_learned_potentials": {"cell_angstrom": [10.5, 10.5, 29.0], "elements": "O O O Si O O Si Si O O O O O O Si O O Si Si O O O Si O O Si Si Si Si O O O Si Si O O O O O O O O O Si O Si O O O O O O Si Si Si O Si O Si O Si O O Si O Si Si O O O O O O O Hf O O O Hf O O O Hf O O O O Hf Hf Hf O Hf Hf Hf O Hf Hf O Hf O Hf Hf O O O Hf Hf O O O O O Hf O O O Hf O O O Hf Hf O Hf O Hf Hf O O O O O O O O O Hf O O O O O O O O O O O O O Sr Ba Ba Sr Sr O Sr Sr O Sr", "tags": "0010101110110011100001100000111101010111100011001100110001111111000011002121222112111212221121211121112122122111121222122221211111122211222212121111111111111111", "positions_angstrom": [[1.993, 1.491, 8.758], [4.124, 2.274, 7.361], [1.091, 0.669, 16.629], [9.264, 4.665, 5.836], [8.744, 9.075, 10.024], [5.684, 2.677, 5.329], [4.82, 8.99, 9.163], [4.689, 3.625, 10.89], [7.983, 1.059, 10.14], [8.797, 4.752, 7.391], [7.506, 8.268, 12.246], [0.681, 5.547, 9.236], [2.145, 7.383, 7.821], [10.11, 0.345, 8.513], [5.956, 6.043, 9.457], [10.082, 8.158, 12.674], [3.628, 3.271, 9.669], [0.971, 0.713, 7.75], [4.201, 2.12, 5.755], [4.209, 0.537, 5.393], [8.827, 8.846, 5.846], [8.07, 1.587, 14.864], [8.635, 10.44, 9.139], [0.707, 1.694, 6.468], [6.186, 9.282, 5.826], [2.077, 8.446, 6.588], [9.853, 7.606, 6.156], [4.667, 9.713, 6.214], [6.603, 1.136, 14.34], [5.981, 10.432, 15.225], [7.207, 6.828, 10.113], [6.533, 4.807, 8.584], [0.854, 7.152, 8.786], [10.071, 2.772, 12.412], [7.365, 2.613, 7.46], [5.034, 5.251, 10.604], [4.688, 10.034, 7.802], [3.609, 9.221, 10.171], [9.715, 6.061, 11.21], [0.817, 7.984, 10.174], [8.552, 8.982, 14.613], [10.065, 7.369, 7.782], [2.804, 2.816, 5.182], [7.881, 3.848, 8.378], [6.096, 2.776, 10.749], [7.282, 1.843, 11.423], [1.689, 9.894, 7.193], [1.978, 3.761, 7.459], [0.323, 3.669, 11.211], [4.999, 7.285, 8.88], [3.549, 8.567, 5.913], [7.71, 10.076, 7.849], [4.408, 6.458, 14.96], [10.134, 4.788, 10.262], [2.926, 2.761, 8.328], [8.186, 3.61, 5.163], [1.425, 3.113, 6.074], [6.175, 9.244, 10.071], [8.602, 7.906, 13.435], [8.498, 6.421, 14.064], [7.422, 8.355, 10.646], [0.23, 1.311, 12.391], [6.641, 0.951, 12.638], [0.33, 7.23, 11.569], [9.304, 6.249, 5.42], [7.235, 2.443, 5.838], [7.643, 9.903, 6.239], [7.726, 0.898, 5.547], [8.85, 3.924, 9.67], [10.241, 3.494, 13.841], [0.268, 4.088, 5.503], [0.856, 7.983, 5.605], [8.343, 4.87, 23.784], [6.991, 8.597, 19.708], [1.799, 3.117, 23.408], [5.022, 6.926, 13.597], [8.341, 1.371, 23.78], [0.327, 10.118, 22.023], [9.714, 8.368, 22.309], [3.834, 6.171, 17.946], [1.965, 1.698, 19.25], [0.325, 3.12, 22.021], [3.078, 6.473, 19.777], [9.532, 8.376, 20.155], [9.279, 10.088, 18.046], [3.05, 10.125, 21.825], [9.438, 4.871, 20.138], [1.799, 10.118, 23.41], [1.8, 6.617, 23.404], [7.05, 6.618, 23.412], [9.388, 6.667, 18.162], [0.175, 4.989, 18.519], [4.466, 8.37, 22.306], [0.263, 1.178, 18.422], [3.094, 8.37, 23.776], [8.097, 10.201, 19.776], [7.878, 6.762, 19.605], [3.833, 8.366, 20.079], [7.046, 3.118, 23.409], [5.69, 2.465, 14.718], [8.102, 3.213, 19.448], [5.708, 5.008, 17.955], [0.651, 1.369, 23.836], [4.317, 1.353, 20.183], [3.094, 4.868, 23.775], [9.713, 1.368, 22.309], [2.609, 9.888, 16.087], [5.902, 8.372, 23.837], [5.575, 3.117, 22.018], [1.214, 8.358, 16.474], [1.265, 9.781, 19.096], [8.431, 2.774, 12.106], [3.159, 10.26, 19.59], [3.052, 6.62, 21.82], [4.343, 4.915, 20.192], [5.578, 6.62, 22.022], [4.461, 1.368, 22.309], [0.652, 4.871, 23.834], [1.423, 6.951, 18.709], [8.301, 10.119, 21.825], [7.049, 10.118, 23.409], [9.711, 4.869, 22.309], [8.344, 8.368, 23.782], [3.332, 3.126, 19.63], [0.653, 8.366, 23.835], [2.321, 6.644, 16.734], [10.474, 8.425, 18.345], [3.904, 3.275, 12.219], [6.715, 6.72, 17.952], [7.136, 1.396, 19.294], [6.922, 4.877, 19.73], [8.3, 6.618, 21.826], [0.328, 6.618, 22.015], [5.901, 4.868, 23.833], [7.164, 3.615, 17.556], [1.857, 4.598, 19.518], [4.464, 4.868, 22.304], [5.9, 1.368, 23.835], [3.047, 3.114, 21.822], [3.092, 1.37, 23.784], [9.589, 1.285, 20.169], [8.297, 3.122, 21.825], [4.317, 3.345, 17.921], [5.58, 10.119, 22.016], [2.661, 0.235, 14.37], [2.96, 5.646, 15.008], [5.494, 5.574, 15.835], [1.605, 6.606, 12.285], [0.87, 5.266, 16.621], [3.785, 10.355, 17.659], [3.78, 7.182, 11.659], [3.284, 2.962, 14.696], [2.582, 0.796, 11.567], [5.789, 1.473, 17.255], [10.058, 0.37, 14.587], [9.886, 3.087, 18.208], [7.622, 4.045, 14.86], [0.359, 5.684, 14.209], [3.833, 7.854, 15.792], [6.664, 8.216, 15.922]]}, "structure_after_r2SCAN": {"cell_angstrom": [10.5, 10.5, 29.0], "elements": "O O O Si O O Si Si O O O O O O Si O O Si Si O O O Si O O Si Si Si Si O O O Si Si O O O O O O O O O Si O Si O O O O O O Si Si Si O Si O Si O Si O O Si O Si Si O O O O O O O Hf O O O Hf O O O Hf O O O O Hf Hf Hf O Hf Hf Hf O Hf Hf O Hf O Hf Hf O O O Hf Hf O O O O O Hf O O O Hf O O O Hf Hf O Hf O Hf Hf O O O O O O O O O Hf O O O O O O O O O O O O O Sr Ba Ba Sr Sr O Sr Sr O Sr", "tags": "0010101110110011100001100000111101010111100011001100110001111111000011002121222112111212221121211121112122122111121222122221211111122211222212121111111111111111", "positions_angstrom": [[1.993, 1.491, 8.758], [4.124, 2.274, 7.361], [1.946, 1.128, 16.182], [9.264, 4.665, 5.836], [8.729, 9.111, 10.026], [5.684, 2.677, 5.329], [4.846, 8.997, 9.144], [4.687, 3.71, 10.839], [7.987, 1.139, 10.053], [8.797, 4.752, 7.391], [7.601, 8.364, 12.273], [0.704, 5.554, 9.244], [2.145, 7.383, 7.821], [10.11, 0.345, 8.513], [5.986, 6.095, 9.413], [10.135, 8.357, 12.604], [3.619, 3.269, 9.657], [0.971, 0.713, 7.75], [4.201, 2.12, 5.755], [4.209, 0.537, 5.393], [8.827, 8.846, 5.846], [7.904, 1.296, 14.88], [8.635, 10.454, 9.129], [0.707, 1.694, 6.468], [6.186, 9.282, 5.826], [2.077, 8.446, 6.588], [9.853, 7.606, 6.156], [4.667, 9.713, 6.214], [6.476, 1.242, 14.109], [5.516, 10.655, 14.874], [7.203, 6.863, 10.139], [6.569, 4.851, 8.552], [0.854, 7.152, 8.786], [10.042, 2.74, 12.372], [7.365, 2.613, 7.46], [4.987, 5.308, 10.475], [4.688, 10.034, 7.802], [3.595, 9.186, 10.099], [9.701, 6.185, 11.139], [0.827, 8.048, 10.124], [8.625, 8.928, 14.678], [10.065, 7.369, 7.782], [2.804, 2.816, 5.182], [7.881, 3.848, 8.378], [6.11, 2.885, 10.666], [7.271, 1.917, 11.314], [1.689, 9.894, 7.193], [1.978, 3.761, 7.459], [0.284, 3.779, 11.29], [5.077, 7.332, 8.772], [3.549, 8.567, 5.913], [7.71, 10.076, 7.849], [5.061, 6.593, 14.469], [10.118, 4.861, 10.274], [2.926, 2.761, 8.328], [8.186, 3.61, 5.163], [1.425, 3.113, 6.074], [6.165, 9.265, 10.101], [8.709, 7.94, 13.423], [8.818, 6.396, 13.849], [7.418, 8.387, 10.689], [0.136, 1.272, 12.253], [6.6, 0.983, 12.462], [0.313, 7.352, 11.534], [9.304, 6.249, 5.42], [7.235, 2.443, 5.838], [7.643, 9.903, 6.239], [7.726, 0.898, 5.547], [8.863, 3.957, 9.669], [10.22, 3.348, 13.855], [0.268, 4.088, 5.503], [0.856, 7.983, 5.605], [9.044, 5.264, 23.293], [7.726, 9.03, 18.989], [2.5, 3.511, 22.917], [5.508, 6.788, 12.992], [9.042, 1.764, 23.289], [1.029, 10.512, 21.532], [10.415, 8.761, 21.818], [4.502, 6.627, 17.464], [2.635, 2.064, 18.822], [1.027, 3.513, 21.53], [3.745, 6.878, 19.286], [10.218, 8.769, 19.657], [10.019, 10.501, 17.472], [3.752, 10.519, 21.334], [10.117, 5.28, 19.684], [2.501, 10.512, 22.919], [2.501, 7.01, 22.913], [7.752, 7.011, 22.921], [10.072, 7.027, 17.686], [0.864, 5.371, 18.099], [5.167, 8.764, 21.816], [0.994, 1.558, 17.886], [3.795, 8.764, 23.285], [8.861, 10.59, 19.272], [8.599, 7.106, 19.133], [4.528, 8.744, 19.628], [7.748, 3.511, 22.918], [5.831, 2.704, 14.44], [8.805, 3.553, 18.998], [6.313, 5.31, 17.642], [1.352, 1.762, 23.345], [5.004, 1.745, 19.679], [3.795, 5.261, 23.284], [10.415, 1.762, 21.818], [3.457, 10.158, 15.452], [6.604, 8.765, 23.346], [6.277, 3.51, 21.528], [1.919, 8.734, 16.007], [1.902, 10.159, 18.652], [8.396, 2.822, 12.083], [3.797, 10.632, 19.141], [3.753, 7.013, 21.33], [5.052, 5.313, 19.658], [6.279, 7.013, 21.531], [5.162, 1.761, 21.818], [1.354, 5.264, 23.343], [2.085, 7.316, 18.222], [9.003, 10.512, 21.334], [7.75, 10.512, 22.918], [10.413, 5.262, 21.818], [9.045, 8.762, 23.291], [3.952, 3.5, 19.197], [1.354, 8.759, 23.344], [2.969, 6.982, 16.218], [11.178, 8.802, 17.835], [3.904, 3.409, 12.167], [7.344, 6.981, 17.604], [7.832, 1.749, 18.888], [7.636, 5.197, 19.337], [9.001, 7.012, 21.335], [1.029, 7.011, 21.524], [6.603, 5.262, 23.342], [7.73, 3.904, 17.165], [2.527, 5.003, 19.128], [5.166, 5.262, 21.814], [6.601, 1.761, 23.344], [3.748, 3.507, 21.331], [3.794, 1.763, 23.294], [10.299, 1.684, 19.678], [8.999, 3.515, 21.334], [4.858, 3.721, 17.452], [6.281, 10.513, 21.525], [2.917, 0.378, 13.778], [3.579, 5.85, 14.613], [6.112, 5.864, 15.484], [1.577, 6.682, 12.23], [1.579, 5.517, 16.216], [4.479, 10.522, 17.285], [3.738, 7.203, 11.553], [3.403, 3.181, 14.655], [2.579, 0.856, 11.37], [6.313, 1.834, 17.003], [10.144, 0.363, 14.534], [10.57, 3.477, 17.743], [7.775, 4.208, 14.518], [0.538, 5.547, 14.04], [4.474, 8.089, 15.179], [6.775, 8.795, 16.221]]}, "run_times": ["melt and quench of 2 cells with the learned potential PET-MAD, 64 runs (160 atoms): 2,636 to 7,212 s each on 4 vCPUs (AMD EPYC, Intel Xeon).", "r²SCAN relaxation, 127 runs (160 atoms): 93 to 1,221 s each on 16 vCPUs (AMD EPYC, Intel Xeon).", "HSE06 single point, 4 runs (160 atoms): 686 to 1,504 s each on 16 vCPUs (AMD EPYC, Intel Xeon)."]}